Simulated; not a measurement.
{"property": "hyperfine couplings of a paramagnetic defect, as ESR and ENDOR would see them", "host": "4H-SiC", "formula": "SiC", "defect": "C on a site of Si next to O on a site of C", "symbol": "C_Si–O_C", "charge": 1, "spin_S": "1/2", "lies_on": "the hexagonal site of C and the quasi-cubic site of Si", "method": "Every coupling is calculated by DFT, and not measured, in the plane-wave PAW program VASP 6.6.1 (a patched build), with the tensors as in Szász, Hornos, Marsman and Gali (Phys. Rev. B 88, 075202). Each is under its method's name: the screened hybrid HSE06; DD-PBE0, an unscreened hybrid with a share of 1/ε∞ = 0.151 of exact exchange (with ε∞ from r²SCAN in our DFT code); the meta-GGA r²SCAN; or the GGA PBEsol. With less exact exchange a trapped carrier tends to spread further. The cell has 160 sites, on r²SCAN's lattice from our DFT code, with the Γ point alone, a cutoff of 400 eV and the PAW files C, O and Si_GW. The starting structure and the spin came from an earlier search over sites, shapes and spins, in r²SCAN and HSE06 in our DFT code. HSE06 relaxed it at that spin, aiming at forces under 0.05 eV/Å. Each method was then made self-consistent at that one structure and spin, from HSE06's orbitals. To show the one k-point's error, which is probably smaller in the hybrids, PBEsol was also run on a 2×2×2 Monkhorst–Pack mesh. The contact term includes VASP's perturbative term for the core's polarisation at C and O, which VASP finds with a GGA's potential in every method. It leaves out the frozen core's polarisation at Si. The calculation is scalar-relativistic, with no spin–orbit coupling, and so has no g shift and no orbital term. It has no vibrations either. Nuclear spins, moments and abundances are from EasySpin's table, after Stone (IAEA INDC(NDS)-0658 and 0650).", "lab_check": "For nuclei other than transition-metal guests' own, the method passed its check against 73 measured couplings of 45 centres: HSE06's median error in a coupling's size was 7%, with 65 within 30%. DD-PBE0's was 7%, r²SCAN's 10% and PBEsol's 19%. HSE06's median error in 16 measured quadrupole couplings' sizes was 8%, and 58 of 71 centres had the point group of their source's model. Signs weren't checked, and many of the measured values were read from abstracts or from others' tables. Another 8 measured centres have no finished calculation.", "known_error": "In tests in HSE06 on a few centres, the largest coupling of the atom with the most spin changed by up to 7% in a cell twice as large (5 centres, in SiC, AlN, Si₃N₄ and HfO₂), by up to 3% with a higher cutoff and finer grids (9 centres), and by under 1% when relaxed further (10). In the first two of those tests, weaker couplings changed by up to 11% and 6%. All of those were at the Γ point. For five more centres in smaller cells of InGaZnO₄, In₂O₃ and ZnO, three of them at a mean-value point, the higher cutoff and finer grids changed none by over 4%. In narrower gaps the spin reaches further, and the errors are larger: for Se⁺ in Si, in PBEsol, 512 sites on a mesh changed the nearest Si's coupling by about 20%, and a weaker one by over a factor of two. Each PAW file was tested on a few small radicals or free ions, against all-electron X2C in PySCF in the same functional, with the coupling's operator by our own code. Each isotope below has VASP's error in a for the worst test with s-like spin, and for the worst with pure p or d spin, whose a comes from polarisation alone, where there was such a test. Those errors are percentages of the all-electron HSE06 value, and a positive one lies on the side away from zero. With p or d spin, much of r²SCAN's and PBEsol's difference from HSE06 in a is this error in the core's treatment, so b and the atoms' spins compare the functionals more fairly. The field gradients weren't tested in that way. Quadrupole couplings of B, Zn, Ga, Ge and In may be somewhat off. Searching 61 defects again, with three times the random moves, found a lower state at 7 of their 183 stable charges (4%).", "definitions": "Couplings are for H = S·A·I, with the state's whole spin S, and include the sign of the isotope's magnetic moment. The isotropic part a is the contact term. The axial part b is half of the dipolar principal value of largest size, so an axial tensor has a + 2b along its axis and a − b across it. At g = 2, 28.0 MHz splits a line by 1 mT. Vzz is the electric field gradient's principal value of largest size, and η is |Vxx − Vyy|/|Vzz|. In the methods other than HSE06, b and Vzz are from the principal values whose axes lie nearest to HSE06's. An atom's spin is the net spin, in electrons, of all the space that is nearer to it than to any other atom, so a vacancy's is shared among its neighbours. The parts by angular momentum are those within its PAW sphere, which misses much of a diffuse orbital and can take in some of a neighbour's. Places are in Å from the defect's middle. They and the axes are in the Cartesian frame of the primitive cell below. A small v is a vacancy.", "structure_in_HSE06": {"in_words": "One C lies 0.52 Å from a 4-fold site of Si, with 3 C at 1.56 to 1.57 Å. One O lies 0.38 Å from a 4-fold site of C, with 3 Si at 1.83 Å. Those two atoms are 2.79 Å apart.", "atoms_as_element_x_y_z_spin": ["C 0.00 1.31 0.47 0.58", "O 0.00 -1.31 -0.47 0.02", "C -1.35 1.68 -0.22 0.02", "C 1.35 1.69 -0.22 0.02", "C 0.00 0.91 1.98 0.02", "Si 0.00 -1.02 -2.28 0.00", "Si 1.56 -1.92 0.27 0.01", "Si -1.56 -1.93 0.27 0.01"]}, "spin_on_all_atoms_by_element": {"HSE06": {"C": 0.73, "O": 0.02, "Si": 0.25}, "DD-PBE0": {"C": 0.72, "O": 0.02, "Si": 0.26}, "r²SCAN": {"C": 0.73, "O": 0.02, "Si": 0.26}, "PBEsol": {"C": 0.68, "O": 0.02, "Si": 0.3}, "PBEsol on the mesh": {"C": 0.7, "O": 0.02, "Si": 0.28}}, "isotopes": {"¹³C": {"I": "1/2", "γ/2π_MHz/T": 10.708, "natural_abundance_percent": 1.07, "tests_on_radicals": {"with s-like spin": {"all_electron_a_in_HSE06_MHz": 288, "VASP's_error_percent": {"HSE06": 1, "r²SCAN": 9, "PBEsol": 5}}, "with pure p spin": {"all_electron_a_in_HSE06_MHz": 83.2, "VASP's_error_percent": {"HSE06": 5, "r²SCAN": 40, "PBEsol": 19}}, "VASP's_error_in_b_in_HSE06_percent": 3}}, "¹⁷O": {"I": "5/2", "γ/2π_MHz/T": -5.774, "Q_barn": -0.0256, "natural_abundance_percent": 0.038, "tests_on_radicals": {"with s-like spin": {"all_electron_a_in_HSE06_MHz": -275, "VASP's_error_percent": {"HSE06": 3, "r²SCAN": 15, "PBEsol": 6}}, "with pure p spin": {"all_electron_a_in_HSE06_MHz": -58.8, "VASP's_error_percent": {"HSE06": 5, "r²SCAN": 69, "PBEsol": 19}}, "VASP's_error_in_b_in_HSE06_percent": 2}}, "²⁹Si": {"I": "1/2", "γ/2π_MHz/T": -8.465, "natural_abundance_percent": 4.6832, "tests_on_radicals": {"with s-like spin": {"all_electron_a_in_HSE06_MHz": -416, "VASP's_error_percent": {"HSE06": 1, "r²SCAN": -5, "PBEsol": 2}}, "with pure p spin": {"all_electron_a_in_HSE06_MHz": -145, "VASP's_error_percent": {"HSE06": 3, "r²SCAN": -15, "PBEsol": 8}}, "VASP's_error_in_b_in_HSE06_percent": -1}}}, "about_the_shells": "No symmetry was imposed on the runs. The approximate point group has those of the crystal's operations that keep the nearby atoms within 0.07 Å (0.2 Å in a flexible network, if its bonds match), and the main spins and their couplings within 15%, in HSE06 or on a mesh if one was run. Spins and tensors are averaged over it, since the supercell and its k-point often have less symmetry than the defect. Where they split like nuclei by more than that, the group found is too low. A shell is the nuclei of one element that lie about as far from the defect's middle and whose principal values match within about 5% of the largest, by symmetry or by chance. Its values are their mean, and its place, neighbours and axis are those of one of them. Only the defect's own atoms, those with the most spin and the most strongly coupled are given, and none that lies nearly as close to the defect's image in the next cell. The values are for one frozen structure, whose spin can be gathered on fewer atoms than ESR finds. A real centre that hops or tunnels between like distortions shows their average, and one on another of the host's sites may differ.", "approximate_point_group": "Cs", "shells": [{"nucleus": "¹³C", "count": 1, "role": "the defect's own and the one with the most spin in HSE06", "place_Å": "0.00 1.31 0.47", "neighbours": "3 C at 1.56 to 1.57 Å", "spin_on_each_atom": {"HSE06": 0.583, "DD-PBE0": 0.552, "r²SCAN": 0.591, "PBEsol": 0.464, "PBEsol on the mesh": 0.479}, "spin_in_its_sphere_in_HSE06": {"s": 0.027, "p": 0.334}, "isotropic_a_MHz": {"HSE06": 107, "DD-PBE0": 91.8, "r²SCAN": 161, "PBEsol": 63.0, "PBEsol on the mesh": 64.9}, "core's_part_of_a_in_HSE06_MHz": -74.2, "axial_b_MHz": {"HSE06": 61.5, "DD-PBE0": 58.8, "r²SCAN": 65.0, "PBEsol": 49.2, "PBEsol on the mesh": 51.1}, "principal_values_in_HSE06_MHz": [230, 45.4, 45.4], "axis_of_b_in_HSE06": "0.00 0.94 0.34"}, {"nucleus": "¹⁷O", "count": 1, "role": "the defect's own", "place_Å": "0.00 -1.31 -0.47", "from_the_nearest_atom_with_the_most_spin_Å": 2.79, "neighbours": "3 Si at 1.83 Å", "spin_on_each_atom": {"HSE06": 0.018, "DD-PBE0": 0.018, "r²SCAN": 0.018, "PBEsol": 0.019, "PBEsol on the mesh": 0.019}, "spin_in_its_sphere_in_HSE06": {"s": 0.003, "p": 0.005}, "isotropic_a_MHz": {"PBEsol": -45.6}, "core's_part_of_a_in_HSE06_MHz": 0.33, "axial_b_MHz": {"HSE06": -1.39, "DD-PBE0": -1.33, "r²SCAN": -1.54, "PBEsol": -1.13, "PBEsol on the mesh": -1.43}, "principal_values_in_HSE06_MHz": [-35.2, -31.1, -31.0], "axis_of_b_in_HSE06": "0.00 0.84 0.55", "quadrupole_coupling_eQVzz/h_MHz": {"HSE06": 6.71, "DD-PBE0": 6.62, "r²SCAN": 6.59, "PBEsol": 6.31, "PBEsol on the mesh": 6.28}, "η_in_HSE06": 0.05}, {"nucleus": "²⁹Si", "count": 2, "place_Å": "-1.51 3.51 0.31", "from_the_nearest_atom_with_the_most_spin_Å": 2.67, "neighbours": "4 C at 1.87 to 1.91 Å", "spin_on_each_atom": {"HSE06": 0.038, "DD-PBE0": 0.039, "r²SCAN": 0.037, "PBEsol": 0.039, "PBEsol on the mesh": 0.038}, "spin_in_its_sphere_in_HSE06": {"s": 0.007, "p": 0.011, "d": 0.006}, "isotropic_a_MHz": {"HSE06": -71.5, "DD-PBE0": -70.2, "r²SCAN": -75.2, "PBEsol": -66.3, "PBEsol on the mesh": -65.4}, "axial_b_MHz": {"HSE06": -4.45, "DD-PBE0": -4.35, "r²SCAN": -4.57, "PBEsol": -3.96, "PBEsol on the mesh": -3.99}, "principal_values_in_HSE06_MHz": [-80.4, -67.7, -66.3], "axis_of_b_in_HSE06": "0.29 0.85 0.44"}, {"nucleus": "²⁹Si", "count": 1, "place_Å": "0.00 2.64 2.80", "from_the_nearest_atom_with_the_most_spin_Å": 2.68, "neighbours": "4 C at 1.88 to 1.91 Å", "spin_on_each_atom": {"HSE06": 0.036, "DD-PBE0": 0.036, "r²SCAN": 0.035, "PBEsol": 0.037, "PBEsol on the mesh": 0.038}, "spin_in_its_sphere_in_HSE06": {"s": 0.006, "p": 0.009, "d": 0.007}, "isotropic_a_MHz": {"HSE06": -58.2, "DD-PBE0": -55.8, "r²SCAN": -61.2, "PBEsol": -48.3, "PBEsol on the mesh": -53.7}, "axial_b_MHz": {"HSE06": -4.15, "DD-PBE0": -4.03, "r²SCAN": -4.27, "PBEsol": -3.6, "PBEsol on the mesh": -3.73}, "principal_values_in_HSE06_MHz": [-66.5, -54.7, -53.4], "axis_of_b_in_HSE06": "0.00 1.00 0.01"}, {"nucleus": "²⁹Si", "count": 2, "place_Å": "-3.00 0.82 0.31", "from_the_nearest_atom_with_the_most_spin_Å": 3.04, "neighbours": "4 C at 1.88 to 1.93 Å", "spin_on_each_atom": {"HSE06": 0.016, "DD-PBE0": 0.017, "r²SCAN": 0.017, "PBEsol": 0.018, "PBEsol on the mesh": 0.017}, "spin_in_its_sphere_in_HSE06": {"s": 0.003, "p": 0.005, "d": 0.002}, "isotropic_a_MHz": {"HSE06": -23.9, "DD-PBE0": -24.5, "r²SCAN": -25.9, "PBEsol": -26.8, "PBEsol on the mesh": -25.5}, "axial_b_MHz": {"HSE06": -2.04, "DD-PBE0": -2.05, "r²SCAN": -2.15, "PBEsol": -2.01, "PBEsol on the mesh": -2.0}, "principal_values_in_HSE06_MHz": [-28.0, -22.3, -21.4], "axis_of_b_in_HSE06": "0.77 0.08 -0.63"}, {"nucleus": "¹³C", "count": 3, "place_Å": "-1.35 1.68 -0.22", "from_the_nearest_atom_with_the_most_spin_Å": 1.56, "neighbours": "1 C at 1.56 Å and 3 Si at 1.91 to 1.95 Å", "spin_on_each_atom": {"HSE06": 0.018, "DD-PBE0": 0.022, "r²SCAN": 0.013, "PBEsol": 0.03, "PBEsol on the mesh": 0.03}, "spin_in_its_sphere_in_HSE06": {"s": -0.003, "p": -0.006}, "isotropic_a_MHz": {"HSE06": -22.2, "DD-PBE0": -19.6, "r²SCAN": -18.9, "PBEsol": -14.3, "PBEsol on the mesh": -14.9}, "core's_part_of_a_in_HSE06_MHz": 0.51, "axial_b_MHz": {"HSE06": 2.1, "DD-PBE0": 2.22, "r²SCAN": 1.88, "PBEsol": 2.55, "PBEsol on the mesh": 2.56}, "principal_values_in_HSE06_MHz": [-25.3, -23.2, -17.9], "axis_of_b_in_HSE06": "0.07 0.94 0.33"}, {"nucleus": "¹³C", "count": 1, "place_Å": "-0.01 2.61 4.70", "from_the_nearest_atom_with_the_most_spin_Å": 4.42, "neighbours": "4 Si at 1.88 to 1.90 Å", "spin_on_each_atom": {"HSE06": 0.017, "DD-PBE0": 0.018, "r²SCAN": 0.018, "PBEsol": 0.018, "PBEsol on the mesh": 0.02}, "spin_in_its_sphere_in_HSE06": {"s": 0.003, "p": 0.009}, "isotropic_a_MHz": {"HSE06": 17.5, "DD-PBE0": 17.9, "r²SCAN": 18.8, "PBEsol": 19.1, "PBEsol on the mesh": 18.7}, "core's_part_of_a_in_HSE06_MHz": -1.42, "axial_b_MHz": {"HSE06": 1.73, "DD-PBE0": 1.75, "r²SCAN": 1.76, "PBEsol": 1.76, "PBEsol on the mesh": 1.87}, "principal_values_in_HSE06_MHz": [20.9, 15.8, 15.7], "axis_of_b_in_HSE06": "0.00 0.27 0.96"}, {"nucleus": "²⁹Si", "count": 2, "place_Å": "-1.51 -0.03 2.74", "from_the_nearest_atom_with_the_most_spin_Å": 3.04, "neighbours": "4 C at 1.87 to 1.93 Å", "spin_on_each_atom": {"HSE06": 0.018, "DD-PBE0": 0.018, "r²SCAN": 0.018, "PBEsol": 0.02, "PBEsol on the mesh": 0.02}, "spin_in_its_sphere_in_HSE06": {"s": 0.002, "p": 0.006, "d": 0.002}, "isotropic_a_MHz": {"HSE06": -15.7, "DD-PBE0": -15.1, "r²SCAN": -17.3, "PBEsol": -13.5, "PBEsol on the mesh": -15.5}, "axial_b_MHz": {"HSE06": -2.16, "DD-PBE0": -2.19, "r²SCAN": -2.29, "PBEsol": -2.22, "PBEsol on the mesh": -2.12}, "principal_values_in_HSE06_MHz": [-20.0, -13.9, -13.2], "axis_of_b_in_HSE06": "0.95 0.03 -0.31"}], "agreement_between_methods": {"about": "Each is against HSE06. The overlap is 1 − Σ|s − s′|/Σ(|s| + |s′|) over all atoms, and is 1 where their spins are the same. The counts and the mean are over the shells above that have a principal value of 5 MHz or more in HSE06, and the mean is of the changes' sizes, in the principal value whose axis lies nearest to that of HSE06's largest.", "DD-PBE0": {"overlap_of_the_atoms'_spins": 0.97, "shells_with_the_same_sign_of_a": "8 of 8", "same_strongest_shell": true, "mean_change_in_the_largest_principal_value_percent": 5}, "r²SCAN": {"overlap_of_the_atoms'_spins": 0.98, "shells_with_the_same_sign_of_a": "8 of 8", "same_strongest_shell": true, "mean_change_in_the_largest_principal_value_percent": 11}, "PBEsol": {"overlap_of_the_atoms'_spins": 0.88, "shells_with_the_same_sign_of_a": "8 of 8", "same_strongest_shell": true, "mean_change_in_the_largest_principal_value_percent": 18}}, "host_crystal": {"space_group": "P6_3mc", "primitive_cell_Å": ["3.0779 0.0000 0.0000", "-1.5390 2.6655 0.0000", "0.0000 0.0000 10.0772"], "supercell_matrix": [[0, 4, 0], [2, -1, -1], [-5, -2, 0]], "nearest_image_Å": 12.3}, "run_times": ["a rough start in PBEsol or PBEsol+U, an HSE06 relaxation, and the couplings in HSE06 and then in the three other methods, and in PBEsol on a mesh, in VASP (160 atoms): 2,923 s on 16 vCPUs (AMD EPYC)."]}